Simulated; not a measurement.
{"formula": "Ba4Sr2Ca5", "space_group": "Pbam", "property": "relaxed structure and formation energy", "method": {"name": "r²SCAN", "program": "dft", "known_error": "On alloys and other crystals with few anions or none in our tests, it missed measured formation enthalpies by 0.05 eV per atom and volumes by 1.5% on average. Its competing phases and elements may have used any of our builds. Put on one zero, their energies agreed within 0.13 meV per atom in nine of ten, but about one magnetic run in fifty ended in another state."}, "notes": ["A learned potential took the relaxation's first steps, and DFT finished it. No distortion of lower symmetry was looked for, except any that an order of spins or orbitals brings, so the crystal may be unstable against one.", "The hull is built from a list of measured and predicted phases of these elements, in the same method. Most of those were relaxed by a learned potential and then loosely by DFT, which in a few left the potential's cell as it was.", "The states at the Fermi level are averaged over about 0.1 eV.", "A label such as Ba1 counts that element's sites, in the structure's order.", "The formation energy is relative to bcc Ba, fcc Sr (ferromagnetic in r²SCAN, unlike the real metal; the moments lower that metal by about 8 meV per Sr atom) and fcc Ca.", "Our list of phases has no other structure of this formula, so none was compared."], "caution": "Some of these results are doubtful; see the notes after them.", "values": {"formation_energy_eV_per_atom": 0.018, "energy_above_hull_meV_per_atom": 30, "cohesive_energy_eV_per_atom": 2.0, "band_gap_eV": 0.0, "states_at_fermi_level_per_eV_per_atom": 0.84, "unenhanced_sommerfeld_coefficient_mJ_per_K2_per_mol_of_atoms": 1.99, "density_g_per_cm3": 2.58, "volume_Å3_per_atom": 54.06, "magnetic_order": "antiferromagnetic", "kind_of_order_is_decided_in_this_method": false, "net_moment_μB_per_formula_unit": 0.0, "dimensions_of_bonding": 3, "is_polar": false, "nearest_neighbours_Å": {"Sr–Ca": 3.92, "Ba–Ca": 4.12, "Ba–Sr": 4.14, "Ca–Ca": 4.21}, "neighbours": {"Ba1": "2 Sr at 4.21 and 4.36 Å, 3 Ba (2 at 4.26 and 1 at 4.38 Å) and 8 Ca at 4.42 to 4.51 Å", "Ba2": "8 Ca at 4.12 to 4.32 Å, 1 Sr at 4.14 Å and 3 Ba (2 at 4.26 and 1 at 4.38 Å) [anticuboctahedron]", "Sr": "6 Ca (2 at 3.92, 2 at 3.94 and 2 at 4.03 Å), 3 Ba (1 at 4.14, 1 at 4.21 and 1 at 4.36 Å) and 2 Sr at 4.26 Å", "Ca1": "4 Ca (2 at 4.21 and 2 at 4.26 Å) and 8 Ba (4 at 4.25 and 4 at 4.47 Å) [cuboctahedron]", "Ca2": "2 Sr at 4.03 Å, 6 Ba (2 at 4.12, 2 at 4.32 and 2 at 4.46 Å) and 4 Ca (1 at 4.21, 2 at 4.26 and 1 at 4.37 Å) [anticuboctahedron]", "Ca3": "4 Sr (2 at 3.92 and 2 at 3.94 Å), 2 Ca at 4.26 Å and 6 Ba (2 at 4.27, 2 at 4.42 and 2 at 4.51 Å)"}, "lowest_mixture_of_other_formulas": [{"formula": "Ba13Sr2", "space_group": "P-1", "share_of_atoms": 0.42, "formation_energy_eV_per_atom": -0.022, "structure_is_from": "Alexandria"}, {"formula": "Ca", "share_of_atoms": 0.392}, {"formula": "Sr2Ca", "space_group": "P-3m1", "share_of_atoms": 0.189, "formation_energy_eV_per_atom": -0.01, "structure_is_from": "our own calculations"}], "energy_above_that_mixture_meV_per_atom": 30}, "structure": {"cell": {"a": 10.817, "b": 25.804, "c": 4.261}, "sites": [["Ba", "4g", 0.0664, 0.1499, 0], ["Ba", "4g", 0.2066, 0.4276, 0], ["Sr", "4g", 0.0561, 0.6891, 0], ["Ca", "2b", 0, 0, 0.5], ["Ca", "4h", 0.1394, 0.5613, 0.5], ["Ca", "4h", 0.244, 0.285, 0.5]], "relaxed_in": "r²SCAN", "before_relaxation": {"source": "a calculated one from the Alexandria database", "space_group": "Pbam", "cell": {"a": 10.684, "b": 25.589, "c": 4.191}, "sites": [["Ba", "4g", 0.0678, 0.1512, 0], ["Ba", "4g", 0.2041, 0.4266, 0], ["Sr", "4g", 0.0565, 0.6889, 0], ["Ca", "2b", 0, 0, 0.5], ["Ca", "4h", 0.1436, 0.5611, 0.5], ["Ca", "4h", 0.2471, 0.2871, 0.5]]}}, "notes_on_the_results": {"notes": ["The magnetic order is undecided, since the lowest states are too close to rank with confidence. Only some starts reach its moments, and DFT often gives such a metal moments that the real one lacks, so this one's may not be real.", "In its magnetic order, a distortion shifts atoms by up to 0.07 Å, which is averaged out in the structure that is given."]}, "run_times": {"relaxation_and_ground_state": ["The learned potential PET-MAD, first guess at the structure, which DFT may not use (22 atoms): 14 s on 4 vCPUs (AMD EPYC).", "r²SCAN single point (22 atoms, 12 k-points, spin-polarised): 3.1 min on 4 vCPUs (AMD EPYC).", "r²SCAN single point, 13 runs (light settings): from 10 s (22 atoms, 36 k-points) to 4.4 min (44 atoms, 20 k-points, spin-polarised) on 16 vCPUs, summing to 30 min.", "r²SCAN relaxation, 12 runs: from 31 s (22 atoms, 36 k-points, 5 steps) to 69 min (44 atoms, 24 k-points, spin-polarised, 11 steps) on 16 vCPUs, summing to 2.9 h.", "r²SCAN single point with band energies (44 atoms, 40 k-points, bands at 48 k-points, spin-polarised): 18 min on 16 vCPUs (Intel Xeon).", "Together these used 60 vCPU-hours."]}}